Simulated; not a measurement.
{"subject": "A step of wet etching: the Si–Si bond of SiH(SiH₃)₂–SiH₃, attacked in water by peracetic acid with HF, as an oxidant, with 3 further water molecules", "context": "The cluster is a free molecule that stands for one site of silicon, with no lattice to hold it. The etchant is met in mixtures of HF, H₂O₂ and acetic acid. Clusters and etchants are crossed systematically, so this needn't be a workable etch, and one step's rate isn't a film's etch rate.", "cluster_smiles": "[SiH3][SiH:1]([SiH3])[SiH3:2]", "etchant_smiles": "[OH:3][O:4]C(C)=O.F", "numbered_atoms": "1 is the centre, 2 leaves it, and 3 or an atom like it attacks, and parts from 4. Protons on N, O, S and halogens are free to move, so the names are of the starting forms.", "total_charge": 0, "method": {"search": "A learned potential (OrbMol-v2), with a correction for the solvent that we fitted to DFT, searched at random for the complexes, intermediates and saddles, with protons passing directly or by way of the other molecules. It kept only paths on which the named etchant breaks the named bond, though a water may bind the centre too, and which leave the cluster's other bonds whole. So an attack by another of the molecules, on another bond or on a capping group may be faster. Most of that search ran on a quicker network that we taught to copy the potential, which then refined the lowest. All structures are closed shells, so no path by way of radicals, or of the solid's own electrons and holes, was searched.", "structures_and_vibrations": "B3LYP-D4 in PySCF, in a C-PCM continuum of water with SMD's radii (but at least 2 Å for metals), then converged the lowest candidates, followed each saddle downhill to both its ends by relaxations in short steps, and gave the vibrations, by differences of its forces. Its basis is def2-SVP on H to F, and def2-TZVP on heavier atoms without the main groups' f functions, with diffuse functions on N, chalcogens and halogens. Every structure, vibration and energy here is from DFT or beyond. ", "energies": "Final energies are single points by PySCF, in the def2-TZVPD basis with density fitting, in SMD's continuum of water at 25 °C, with SMD18's radii for Br and I and at least 2 Å for each metal. Elements past Kr have def2's scalar-relativistic core potentials, and there is no other relativity, no spin–orbit coupling and no counterpoise correction. The second continuum is C-PCM, with 1.2 times the van der Waals radii (1.32 Å for H, and at least 2.4 Å for metals) and no surface tensions. The values in a vacuum are on the same structures. There most ions with two or more negative charges don't bind their last electrons, which only the basis holds in. CCSD(T) is a composite estimate of its basis limit in a vacuum, with ωB97M-V's solvation energy added: Hartree–Fock in quadruple zeta, MP2's correlation extrapolated from triple and quadruple zeta (both by PySCF), and Psi4's DLPNO-CCSD(T) less its local MP2 in triple zeta, with its normal cut-offs, but for a tight one on pairs and looser ones on triples. The bases are jun-cc-pV(n+d)Z for H, B to F and Al to Cl, cc-pwCVnZ for the d block, and aug-cc-pwCVnZ less its highest diffuse shell for the heavier p block, with core potentials from Cu on. The d block's outer cores and the heavier p block's d shells are correlated, and other cores are frozen. On 14 small reactions of ours, the local approximation was 0.014 eV (0.6% of their mean size) from canonical CCSD(T) on average, and at most 0.04 eV (3%), and bound every complex a little too weakly.", "charges_and_bond_orders": "Charges, Wiberg's bond orders (both in intrinsic atomic orbitals) and frontier levels are ωB97M-V's in SMD. Atoms are numbered by their lines in that point's own structure, and angles are in degrees.", "free_energies": "A free energy adds to each method's energy the zero-point and thermal terms of a rigid rotor and harmonic oscillator, with Grimme's free-rotor entropy for soft modes, at 1 mol/L. Each state is the lowest arrangement that was found for it, with no symmetry number or entropy of conformers, so values are for one bond. Changes of conformer and of hydrogen bonds, the moves of protons away from an intermediate's centre or within the reactants' and products' complexes, and a metal's uptake of water are all taken to be fast.", "barriers_and_rates": "The barrier is the largest rise in free energy along the path, from the separate reactants, their complex, or any intermediate that is reached before that rise's top. B3LYP-D4, with estimated thermal terms, judges which minima off the path are so reached. But where such a minimum seemed deep enough to raise the barrier, and its way in lay within about 30 kJ/mol of that top, ωB97M-V at 25 °C settles it for all methods. Every method's barrier is along the path that is lowest by ωB97M-V, which needn't be its own lowest. Rates are Eyring's, with no tunnelling or recrossing. The continuum is that of pure water at 25 °C at every temperature, which is a rough stand-in for a hot or concentrated bath, and its own entropy is counted in the energy. Bringing molecules together costs a gas's entropy here, so a barrier from the separate reactants probably grows too fast with temperature, by roughly 15 kJ/mol in 100 K, and these rates give no reliable activation energy."}, "known_errors": "These calculations missed their check against measurements, in every method. On 31 measured rates of molecules in water, ωB97M-V's barriers are 13 kJ/mol (17%) off on average, which is over a hundredfold in rate. It orders 49 of 53 clearly different pairs of molecules' rates rightly, but its differences are about as far off as the measured ones are large. Against 19 etch rates of Si, Ge and their compounds, each taken as one site's barrier, it's 27 kJ/mol (30%) off, and orders only 16 of 21 clear pairs rightly, so it doesn't predict selectivities. Its 22 activation energies are 30 kJ/mol (51%) too low on average. No molecule tested an oxidation, fluoride's attack on Si, or any bond of Si or Ge but Si–O, and nothing tested HfO₂, ZrO₂, a low-k film or any III–V compound but AlN. For Si–Si and Si–H bonds, ωB97M-V's barriers are 4 kJ/mol (5%) off on average against five etch rates of silicon, in baths with no oxidant. In our oxidations by peroxides, ωB97M-V is on average 14 kJ/mol (about 12% of the barrier) above CCSD(T) at 100 highest saddles whose O–O is over 1.7 Å, by up to 49, but on average level with it at 292 shorter ones. So a barrier with a long O–O is probably too high, and its choice between two mechanisms with unlike O–O lengths is unreliable. The products' complex is the lowest oxidised form that was found, which may lie further steps beyond the last saddle. In our own tests, three new searches in place of the one, with an earlier and less thorough way of following them up, moved 102 barriers by 4 kJ/mol (6%) on average, 13 of them by over 10, and by at most 26. Converging and vibrating the structures again in a triple-zeta basis on every atom moved 21 smaller cases' barriers by 1.2 kJ/mol (1.4%) on average, and by at most 4. The forces leave out the grid's response. Adding it, on a finer grid, moved 34 structures' free energies by 0.3 kJ/mol on average (0.4% of a typical barrier), and by at most 3.", "separate_reactants": {"about": "The zero of every level is the cluster alone at 1 mol/L, and the etchant together with its waters at 1 mol/L, each in the continuum. That leaves out the coming together of C₂H₄O₃ and HF from a dilute bath, whose free energy is +7 kJ/mol by ωB97M-V at 1 mol/L, from three waters round each.", "cluster": {"centre": "Si2", "centre's_charge": -0.0, "centre's_neighbours": [{"atoms": "Si2–Si4", "group": "SiH₃, which leaves", "length_ang": 2.346, "bond_order": 1.0, "charge": 0.41}, {"atoms": "Si2–Si1", "group": "SiH₃", "length_ang": 2.346, "bond_order": 1.0, "charge": 0.41, "angle_from_the_leaving_atom": 110}, {"atoms": "Si2–Si3", "group": "SiH₃", "length_ang": 2.346, "bond_order": 1.0, "charge": 0.41, "angle_from_the_leaving_atom": 110}, {"atoms": "Si2–H8", "group": "H", "length_ang": 1.491, "bond_order": 0.96, "charge": -0.09, "angle_from_the_leaving_atom": 109}], "highest_filled_eV": -9.767, "lowest_empty_eV": 1.078}, "etchant_with_its_waters": {"molecules": "C₂H₄O₃ + HF + 3 H₂O", "highest_filled_eV": -11.069}}, "mechanism": "oxidation in one step", "lowest_path_found": [{"point": "the reactants' complex", "molecules": "C₂H₄O₃ + Si₄H₁₀ + HF + 3 H₂O", "free_energy_at_25_C_kJ_per_mol": {"ωB97M-V": 26.4, "PBE0-D3(BJ)": 24.5, "r²SCAN-D4": 27.3, "LC-ωPBE-D3(BJ)": 23.5, "ωB97M-V in C-PCM": 33.4}, "energy_without_thermal_terms_by_ωB97M-V_kJ_per_mol": -24.1, "centre": "Si2", "centre's_charge": -0.01, "centre's_neighbours": [{"atoms": "Si2–Si4", "group": "SiH₃, which leaves", "length_ang": 2.346, "bond_order": 1.0, "charge": 0.41}, {"atoms": "Si2–Si1", "group": "SiH₃", "length_ang": 2.346, "bond_order": 1.0, "charge": 0.42, "angle_from_the_leaving_atom": 110}, {"atoms": "Si2–Si3", "group": "SiH₃", "length_ang": 2.346, "bond_order": 1.0, "charge": 0.41, "angle_from_the_leaving_atom": 109}, {"atoms": "Si2–H17", "group": "H", "length_ang": 1.488, "bond_order": 0.95, "charge": -0.1, "angle_from_the_leaving_atom": 110}]}, {"point": "saddle 1", "what": "Between the two ends of its descents, Si2–O5 forms, Si4–O5 forms, Si2–Si4 breaks, O5–O6 breaks, H24 moves from O5 to F10 and H32 moves from O12 to O9.", "unstable_mode_per_cm": "513i", "that_mode_mostly_changes": ["O5–O6", "Si2–O5", "Si4–O5"], "free_energy_at_25_C_kJ_per_mol": {"ωB97M-V": 119.1, "PBE0-D3(BJ)": 108.1, "r²SCAN-D4": 81.5, "LC-ωPBE-D3(BJ)": 137.1, "ωB97M-V in C-PCM": 123.5}, "energy_without_thermal_terms_by_ωB97M-V_kJ_per_mol": 69.1, "centre": "Si2", "centre's_charge": -0.01, "centre's_neighbours": [{"atoms": "Si2–Si4", "group": "SiH₃(O), which leaves", "length_ang": 2.444, "bond_order": 0.76, "charge": 0.61}, {"atoms": "Si2–Si1", "group": "SiH₃", "length_ang": 2.347, "bond_order": 1.0, "charge": 0.4, "angle_from_the_leaving_atom": 105}, {"atoms": "Si2–Si3", "group": "SiH₃", "length_ang": 2.343, "bond_order": 0.99, "charge": 0.4, "angle_from_the_leaving_atom": 126}, {"atoms": "Si2–O5", "group": "O(O)(Si)", "length_ang": 2.636, "bond_order": 0.14, "charge": -0.5, "hydrogen_bonds_accepted": 1, "angle_from_the_leaving_atom": 43}, {"atoms": "Si2–H17", "group": "H", "length_ang": 1.496, "bond_order": 0.94, "charge": -0.1, "angle_from_the_leaving_atom": 101}], "other_changing_bonds": [{"atoms": "Si4–O5", "length_ang": 1.885, "bond_order": 0.38}, {"atoms": "O5–O6", "length_ang": 1.614, "bond_order": 0.77}, {"atoms": "O5–H24", "length_ang": 1.445, "bond_order": 0.23}, {"atoms": "F10–H24", "length_ang": 1.007, "bond_order": 0.57}]}, {"point": "the products' complex", "molecules": "Si₄H₁₀O + C₂H₄O₂ + HF + 3 H₂O", "free_energy_at_25_C_kJ_per_mol": {"ωB97M-V": -458.0, "PBE0-D3(BJ)": -434.7, "r²SCAN-D4": -438.5, "LC-ωPBE-D3(BJ)": -452.4, "ωB97M-V in C-PCM": -454.6}, "energy_without_thermal_terms_by_ωB97M-V_kJ_per_mol": -517.2, "centre": "Si2", "centre's_charge": 0.64, "centre's_neighbours": [{"atoms": "Si2–Si4", "group": "SiH₃(O), which leaves", "length_ang": 3.078, "bond_order": 0, "charge": 1.0}, {"atoms": "Si2–Si1", "group": "SiH₃", "length_ang": 2.349, "bond_order": 0.98, "charge": 0.38}, {"atoms": "Si2–Si3", "group": "SiH₃", "length_ang": 2.352, "bond_order": 0.97, "charge": 0.37}, {"atoms": "Si2–O5", "group": "O(Si)", "length_ang": 1.68, "bond_order": 0.69, "charge": -0.99, "hydrogen_bonds_accepted": 1}, {"atoms": "Si2–H17", "group": "H", "length_ang": 1.49, "bond_order": 0.92, "charge": -0.13}]}], "barrier": {"at_25_C_kJ_per_mol": {"ωB97M-V": 119.1, "PBE0-D3(BJ)": 108.1, "r²SCAN-D4": 81.5, "LC-ωPBE-D3(BJ)": 137.1, "ωB97M-V in C-PCM": 123.5}, "range_over_the_methods_kJ_per_mol": 55.6, "that_range_as_percent_of_ωB97M-V's_barrier": 47, "by_ωB97M-V_it_runs": "from the separate reactants to saddle 1", "its_parts_by_ωB97M-V_kJ_per_mol": {"energy_in_a_vacuum": 89.7, "the_continuum": -20.6, "zero_point_energy": 0.1, "thermal_enthalpy": 1.7, "minus_T_times_entropy": 48.2}, "the_same_rise_by_the_structures'_B3LYP-D4_kJ_per_mol": 110.8}, "rates": [{"celsius": 25, "barrier_by_ωB97M-V_kJ_per_mol": 119.1, "log10_of_the_rate_per_second_with_1_mol_per_L_of_etchant_with_its_parts_together": {"ωB97M-V": -8.1, "PBE0-D3(BJ)": -6.1, "r²SCAN-D4": -1.5, "LC-ωPBE-D3(BJ)": -11.2, "ωB97M-V in C-PCM": -8.8}}, {"celsius": 80, "barrier_by_ωB97M-V_kJ_per_mol": 128.4, "log10_of_the_rate_per_second_with_1_mol_per_L_of_etchant_with_its_parts_together": {"ωB97M-V": -6.1, "PBE0-D3(BJ)": -4.5, "r²SCAN-D4": -0.6, "LC-ωPBE-D3(BJ)": -8.8, "ωB97M-V in C-PCM": -6.8}}], "net_reaction": {"about": "That bond's reaction with the neutral reagent, between separate molecules in the continuum with no explicit water, each at 1 mol/L but for water, which is pure. The path's own products may differ from these, as by taking up water. Against eight measured equilibria, ωB97M-V's net reactions are 28 kJ/mol (109%) too favourable for the four in which HF replaces a borate's OH, and 6 (47%) off on average for the rest.", "smiles": "CC(=O)OO + [SiH3][SiH]([SiH3])[SiH3] >> CC(=O)O + [SiH3]O[SiH]([SiH3])[SiH3]", "free_energy_at_25_C_kJ_per_mol": {"ωB97M-V": -481.3, "PBE0-D3(BJ)": -452.6, "r²SCAN-D4": -458.5, "LC-ωPBE-D3(BJ)": -471.6, "CCSD(T)": -486.4, "ωB97M-V in C-PCM": -481.4}, "energy_without_thermal_terms_by_ωB97M-V_kJ_per_mol": -486.6}, "starts_in_the_search": 6487, "series": ["Si–SiH₃, with H or SiH₃ on the centre, in which what changes is the number of SiH₃ groups on the centre", "SiH–SiH₃, with SiH₃ or GeH₃ on the centre, in which what changes is the number of GeH₃ groups on the centre", "MH with three M′H₃ groups, one of which leaves, in which what changes is the elements M and M′", "SiH–SiH₃, with SiH₃ or OSiH₃ on the centre, in which what changes is the number of OSiH₃ groups on the centre", "SiH(SiH₃)₂–SiH₃ with each etchant"], "structures_ang": {"the separate cluster": ["Si -0.854 -2.035 -0.219", "Si -0.554 0.232 0.304", "Si -0.176 1.452 -1.663", "Si 1.281 0.477 1.745", "H 0.366 -2.557 -0.890", "H -1.093 -2.835 1.012", "H -2.010 -2.222 -1.136", "H -1.780 0.748 0.977", "H 1.048 0.942 -2.337", "H 0.017 2.896 -1.365", "H -1.322 1.314 -2.602", "H 1.491 1.907 2.096", "H 1.077 -0.292 3.001", "H 2.510 -0.028 1.078"], "the reactants' complex": ["Si -0.747 -0.947 -3.554", "Si 0.185 -1.526 -1.481", "Si 1.771 -3.231 -1.762", "Si -1.493 -2.256 -0.013", "O 1.004 2.456 1.289", "O 1.851 1.309 1.356", "C 1.235 0.200 1.826", "C 2.218 -0.920 1.970", "O 0.055 0.147 2.106", "F -2.407 1.883 -0.780", "O -2.220 1.601 1.579", "O -1.134 3.850 2.639", "O 0.176 2.582 -1.178", "H -1.762 0.128 -3.402", "H 0.307 -0.470 -4.488", "H -1.407 -2.135 -4.158", "H 0.871 -0.329 -0.921", "H 2.863 -2.797 -2.673", "H 2.371 -3.612 -0.456", "H 1.121 -4.433 -2.348", "H -2.254 -3.352 -0.671", "H -0.910 -2.789 1.246", "H -2.442 -1.163 0.318", "H 0.710 2.469 0.314", "H 3.122 -0.752 1.372", "H 1.729 -1.859 1.681", "H 2.498 -0.987 3.034", "H -2.340 1.761 0.265", "H -1.413 1.057 1.734", "H -1.984 2.474 1.989", "H -0.249 3.473 2.471", "H -1.192 3.934 3.604", "H -0.763 2.288 -1.153", "H 0.630 1.948 -1.755"], "saddle 1": ["Si -1.945 -2.601 3.034", "Si -2.129 -2.125 0.743", "Si -3.536 -0.275 0.444", "Si 0.136 -2.345 -0.148", "O -0.321 -0.524 -0.314", "O 0.777 0.452 -0.983", "C 0.412 0.937 -2.150", "C -0.831 0.452 -2.819", "O 1.156 1.798 -2.642", "F -0.085 0.770 1.753", "O 1.474 2.990 1.244", "O 2.829 2.793 -0.918", "O 4.652 1.010 -0.529", "H -1.024 -3.746 3.269", "H -1.405 -1.420 3.760", "H -3.264 -2.943 3.636", "H -2.813 -3.289 0.101", "H -4.889 -0.526 1.016", "H -3.711 0.024 -1.003", "H -2.984 0.937 1.102", "H 1.354 -2.044 0.659", "H 0.027 -3.839 0.190", "H 0.405 -2.471 -1.608", "H -0.217 0.213 0.924", "H -1.703 0.719 -2.204", "H -0.815 -0.643 -2.900", "H -0.915 0.914 -3.810", "H 0.871 3.750 1.229", "H 0.904 2.207 1.405", "H 2.273 2.879 -0.053", "H 3.558 2.096 -0.745", "H 2.210 2.406 -1.629", "H 5.294 1.262 0.154", "H 4.255 0.183 -0.207"], "the products' complex": ["Si 2.033 1.841 -1.180", "Si 2.363 0.269 0.535", "Si 3.954 -1.349 -0.086", "Si 0.258 -1.147 2.277", "O 0.921 -0.520 0.883", "O -1.671 1.922 -0.749", "C -1.682 1.763 0.471", "C -1.084 2.746 1.434", "O -2.211 0.705 1.053", "F -1.864 -3.213 -0.774", "O -0.083 -1.769 -1.424", "O -1.430 0.099 -2.771", "O -3.484 -1.038 -0.430", "H 1.324 1.216 -2.324", "H 1.272 3.026 -0.714", "H 3.378 2.285 -1.636", "H 2.816 0.959 1.776", "H 3.544 -2.008 -1.354", "H 5.278 -0.704 -0.288", "H 4.080 -2.390 0.969", "H -0.930 -1.933 1.894", "H -0.097 -0.049 3.203", "H 1.262 -2.025 2.927", "H -2.295 -0.283 -2.986", "H -0.176 2.303 1.874", "H -0.818 3.676 0.918", "H -1.784 2.945 2.258", "H -1.054 -2.602 -1.050", "H 0.250 -1.311 -0.622", "H -2.645 0.057 0.404", "H -0.543 -1.062 -1.963", "H -1.612 0.743 -2.046", "H -4.292 -1.277 0.051", "H -2.982 -1.877 -0.529"]}, "run_times": ["search by a learned potential (OrbMol-v2) plus a model of solvation (34 atoms): 804 s on 32 vCPUs (Intel Xeon).", "convergence of saddles, with the descents to their ends, by B3LYP-D4 in C-PCM water, in PySCF (34 atoms): 1,893 s on 16 vCPUs (Intel Xeon).", "relaxation of the lowest candidates by B3LYP-D4 in C-PCM water, in PySCF, 2 runs (34 atoms): 571 to 756 s each on 16 vCPUs (AMD EPYC, Intel Xeon).", "vibrations by B3LYP-D4 in C-PCM water, in PySCF, 3 runs (34 atoms): 820 to 1,199 s each on 32 vCPUs (AMD EPYC).", "search by a learned potential (OrbMol-v2) plus a model of solvation, 3 runs (14 to 20 atoms): 27 to 1,059 s each on 16 vCPUs (AMD EPYC).", "relaxation of the lowest candidates by B3LYP-D4 in C-PCM water, in PySCF, 5 runs (8 to 20 atoms): 30 to 468 s each on 4 vCPUs (AMD EPYC).", "vibrations by B3LYP-D4 in C-PCM water, in PySCF, 3 runs (14 to 20 atoms): 98 to 291 s each on 16 vCPUs (AMD EPYC, Intel Xeon).", "search by a learned potential (OrbMol-v2) plus a model of solvation, 2 runs (8 to 9 atoms): 22 to 279 s each on 4 vCPUs (AMD EPYC).", "vibrations by B3LYP-D4 in C-PCM water, in PySCF, 2 runs (8 to 9 atoms): 50 to 58 s each on 4 vCPUs (AMD EPYC).", "def2-TZVPD single points in PySCF, in four functionals in SMD water, and in ωB97M-V also in C-PCM and a vacuum, 3 runs (34 atoms): 955 to 1,425 s each on 8 vCPUs (AMD EPYC).", "def2-TZVPD single points in PySCF, in four functionals in SMD water, and in ωB97M-V also in C-PCM and a vacuum, 5 runs (8 to 20 atoms): 44 to 372 s each on 4 vCPUs (AMD EPYC)."]}